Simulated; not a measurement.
{"formula": "FeI2", "space_group": "C2/m", "property": "the paramagnet's gap, local moments and mass enhancement, from its d electrons' repulsion", "method": {"name": "DFT+DMFT, starting from the crystal as relaxed in r²SCAN+U+rVV10 (U = 2.5 eV on Fe)", "program": "w2dynamics 1.1.5; Quantum ESPRESSO 7.5; TRIQS 4.0.2", "settings": {"double_counting": "following", "kelvin": 600, "anion_u": true}, "run_in": "r²SCAN+DMFT at 600 K", "by_quantity": ["band gap: r²SCAN+DMFT at 600 K, paramagnetic"], "in_general": "Dynamical mean-field theory solves open d shells' density–density repulsion by quantum Monte Carlo, without magnetic order, spin–orbit coupling or correlations between atoms. It starts from DFT, with a fixed U lowering anions' p levels. U is from linear response (±0.5 eV), and J 70% of the atom's. Gaps are mostly within 1 eV of measurement (Fe₂O₃'s is nearly doubled), γ within about threefold. Some Mott insulators stay metallic. Its bands are r²SCAN's, or PBEsol's if that loop fails, lets a d count run away or loses a high spin. In our tests, whose pseudopotentials kept their model core charges, its gaps on r²SCAN's and PBEsol's bands differed by up to about 0.8 eV, either way. On r²SCAN's bands with those pseudopotentials, over a third of the high-spin oxides of Mn, Fe and Co didn't settle, and so got no values. On PBEsol's, the fluoride MnF₂'s gap is 2 to 4 eV too narrow. Quantum ESPRESSO gives the bands and U. TRIQS gives the orbitals and lattice sums, and w2dynamics the Monte Carlo, which TRIQS repeats. Our own scripts run the loop, fit the self-energy, and derive gaps, masses and γ.", "as_run": ["The ground state that it starts from has a gap of 1.92 eV, and isn't the one that we give for that method, which has 2.25."], "caveats": ["A broad band may give none, though it holds many states. The gap is found from a self-energy that is continued from imaginary frequencies, so gaps that differ by under about 0.4 eV may differ only by noise.", "Hund's coupling, the double counting and the use of a U on anions were chosen here to suit measured gaps, masses and heat capacities, perhaps including this crystal's."]}, "values": {"paramagnet's_state_by_DMFT_(insulator_semimetal_bad_metal_damped_metal_or_Fermi_liquid)": "insulator", "paramagnet's_gap_by_DMFT_in_eV": 3.6, "magnetic_ions'_share_of_the_states_at_the_poorer_edge_of_the_gap_by_DMFT_taken_as_0_if_there_is_no_gap_or_a_wide_band_sets_it_in_%": 53, "mass_enhancement_by_DMFT": null, "electronic_heat_capacity_coefficient_γ_by_DMFT_per_formula_unit_in_mJ/(mol_K²)": null, "paramagnet's_largest_lasting_local_moment_along_one_axis_by_DMFT_in_μB": 3.9, "largest_instantaneous_local_moment_along_one_axis_by_DMFT_in_μB": 3.89}, "structure": {"cell": {"a": 7.097, "b": 4.024, "c": 6.782, "beta": 90.2}, "sites": [["Fe", "2a", 0, 0, 0], ["I", "4i", 0.3333, 0, 0.7599]], "relaxed_in": "r²SCAN+U+rVV10 (U = 2.5 eV on Fe)", "starting_structure": "a calculated one from the Materials Project"}, "notes_on_the_results": {"notes": ["DFT+DMFT of the paramagnet at 600 K, by w2dynamics and TRIQS on Quantum ESPRESSO's r²SCAN bands without spin (with a GGA's pseudopotentials, remade without their model core charges). The p levels are lowered by a fixed U, from linear response in other compounds: 3 eV on I. The d shells have U from linear response in PBEsol and J at 70% of the free atom's: 6.0 and 0.82 eV for Fe.", "The paramagnet is an insulator, with a gap of 3.6 eV, where the bands have a gap of 1.0 eV. In their nearest 0.5 eV, the main bodies of states are 53% Fe d on the filled side and 96% Fe d on the empty one.", "Fe's d shell holds 6.10 electrons with its share of the bonds (6.73 in the bands), and that number fluctuates by ±0.35. Electrons in each orbital, lowest level first: t₂g 1.41; t₂g 1.31; t₂g 1.29; eg 1.04; eg 1.05.", "Fe's moment is 3.89 μB at any instant, as a root mean square along one axis, and 3.88 μB of that lasts rather than being screened. Its d states peak at about −2.2, +1.9 and +3.0 eV from the middle of the gap. Peaks that lie over 1 eV away are rough, and may merge. A broad band may give none, though it holds many states. The gap is found from a self-energy that is continued from imaginary frequencies, so gaps that differ by under about 0.4 eV may differ only by noise."]}, "run_times": {"this_calculation": ["Quantum ESPRESSO, DFPT@PBEsol linear-response Hubbard U with its ground state (3 atoms, 1 perturbed atom, coarse k- and q-meshes): 52 s on 16 vCPUs (AMD EPYC)."]}}